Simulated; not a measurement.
{"formula": "MgZn3Se4", "space_group": "P-43m", "property": "a dopant's or impurity's charge states, levels and formation energy", "of": {"defect": "Ba on Zn's site"}, "series": ["Guests on Zn's site in MgZn3Se4 (P-43m)", "Ba on Zn's site in different crystals"], "results": {"r²SCAN": {"method": {"name": "r²SCAN supercell at one k-point, searched from several starting structures in PBEsol, corrected for its size, and set against HSE06's band edges, with the energies of the states that are stable or nearly so from a larger supercell of 96 atoms", "program": "VASP 6.6.1 for the supercells and the alignment of the band edges, and our DFT code for the host's permittivities, gap in HSE06 and competing phases, with our own scripts for the search, the relaxations and the size correction", "known_error": "As it's run here, against 16 measured levels of s and p elements on a site (12 in Si or Ge), this method was 0.09 eV off on average, or 7% of the gap (34% at worst), where guessing mid-gap is 31% off. That passed our mark. It gave no value for 2 more. The tests of the method as it's run here weren't blind: the calculation, and our rules for which values count, were refined after results on those cases had been seen, though nothing was fitted to them. Localised holes have come out as much as 0.8 eV too deep, which for Zn in Ga₂O₃ was 108% of the measured depth. Formation energies were checked only for 8 interstitial 3d metals in Si, and were 0.43 eV (16%) from measured ones on average, and mostly too low.", "formation_energies": "They are VASP's, all raised by 0.01 eV, which is our DFT code's difference from it on single points at a charge of 0, each with its own elements. That is because VASP's PAW files here are lighter."}, "values": {"host_band_gap_in_HSE06_eV": 2.64, "stable_charges": [1, 0], "transition_levels": [{"charges": "+1/0", "rests_on": "the carrier's orbital in the distorted cell without it, which avoids self-interaction", "above_valence_band_eV": 0.25, "below_conduction_band_eV": 2.39}], "formation_energy_with_fermi_level_at_valence_band_top_eV": {"+1": 1.72, "0": 1.97}, "formation_energy_with_fermi_level_in_mid_gap_eV": 1.97, "growth_for_these_energies": {"favours_the_defect": "most", "chemical_potentials_from_elements_at_0_K_eV": {"Ba": -4.69, "Zn": -1.62}, "in_equilibrium_with": ["the phases into which the crystal would decompose, in its place", "solid ZnSe from the Materials Project", "solid Ba₂ZnSe₃ from the Materials Project"]}, "unpaired_electrons": {"+1": 1, "0": 0}, "further_charges_may_be_stable": true}, "bader_charges": {"method": "Bader's partition of r²SCAN's density in our DFT code, on VASP's structures and spins, in units of e. They are usually much smaller than formal charges.", "by_the_cell's_charge": {"0": {"guest": 1.43, "atom_that_it_replaces": 0.84, "nearest_neighbours": [{"element": "Se", "count": 4, "mean_charge": -1.17, "in_the_perfect_crystal": -1.04}]}}}, "second_code": {"method": "Our DFT code repeated the stable states in r²SCAN as single points on VASP's structures and spins, with its own PAW files and its own energies of the elements. It then searched each for a lower electronic state, with the spin free and the atoms held. The structures, the band edges, any change in a larger supercell and any hydrogen-like estimate are taken from the first calculation, so those aren't checked. For a localised carrier only the closed shell at its structure was repeated, since its energy is taken from that.", "levels_above_valence_band": {"(+1/0)": {"VASP_eV": 0.25, "dft_eV": 0.24, "difference_as_percent_of_the_gap": -0.2}}, "formation_energy_from_the_elements_in_mid_gap": {"VASP_eV": -1.11, "dft_eV": -1.1, "difference_as_percent": 0.7}, "search_by_charge": {"0": "It found no state more than 0.05 eV lower."}}}, "HSE06": {"method": {"name": "HSE06 supercell at one k-point, with the atoms relaxed from where r²SCAN left them after a search in PBEsol, and corrected for its size, with r²SCAN's changes of energy in a larger supercell of 96 atoms", "program": "Our DFT code, after the semilocal runs in VASP 6.6.1, with our own scripts for the search, the relaxations and the size correction", "known_error": "As it's run here, against 18 measured levels of s and p elements on a site (13 in Si or Ge), this method was 0.08 eV off on average, or 9% of the gap (36% at worst), and mostly too high, where guessing mid-gap is 32% off. That passed our mark. The tests of the method as it's run here weren't blind: the calculation, and our rules for which values count, were refined after results on those cases had been seen, though nothing was fitted to them. It usually binds a localised hole less deeply than the study in r²SCAN does."}, "values": {"host_band_gap_eV": 2.64, "stable_charges": [1, 0], "transition_levels": [{"charges": "+1/0", "above_valence_band_eV": 0.04, "below_conduction_band_eV": 2.6}], "further_charges_may_be_stable": true}}, "DD-RSH-CAM": {"method": {"name": "DD-RSH-CAM supercell at one k-point, with the atoms relaxed from where r²SCAN left them after a search in PBEsol, and corrected for its size, with r²SCAN's changes of energy in a larger supercell of 96 atoms", "program": "Our DFT code, after the semilocal runs in VASP 6.6.1, with our own scripts for the search, the relaxations and the size correction", "known_error": "As it's run here, against 16 measured levels of s and p elements on a site (13 in Si or Ge), this method was 0.10 eV off on average, or 10% of the gap (42% at worst), and mostly too high, where guessing mid-gap is 31% off. That passed our mark. It gave no value for 2 more. The tests of the method as it's run here weren't blind: the calculation, and our rules for which values count, were refined after results on those cases had been seen, though nothing was fitted to them. Localised holes have come out over 1 eV too deep, which for Li in MgO is over 150% of the measured depth."}, "values": {"host_band_gap_eV": 3.37, "stable_charges": [1, 0], "transition_levels": [{"charges": "+1/0", "above_valence_band_eV": 0.34, "below_conduction_band_eV": 3.03}], "capture_of_a_carrier": {"charge_before": 1, "captures": "electron", "zero_phonon_line_eV": 3.03, "relaxation_energy_eV": 0.31, "mean_phonon_energy_meV": 18, "huang_rhys_factor": null, "classical_barrier_to_nonradiative_capture_eV": 6.07, "emission_peak_if_radiative_eV": 2.73, "emission_width_at_300_K_eV": 0.3}, "further_charges_may_be_stable": true}}}, "agreement": "The functionals r²SCAN, HSE06 and DD-RSH-CAM agree that this defect can turn positive (a donor level), and that it is stable at a charge of +1 and 0. A level counts here however deep it is, and needn't dope the crystal. Further charges may be stable in each. The one level that can be compared is (+1/0): r²SCAN, HSE06 and DD-RSH-CAM put it 9%, 2% and 10% of the way up their gaps, and differ by 8% of the gap. These results aren't independent: the hybrids start from r²SCAN's structures and spins, or from each other's, and try no other charge, and r²SCAN takes HSE06's band edges.", "formation_energy_from_the_elements_in_mid_gap": {"about": "The guest comes from its element at 0 K, and any atom that it replaces returns to its own, so no compound limits their chemical potentials. The Fermi level is in the middle of HSE06's gap, and each method has its own lowest charge there. The elements have r²SCAN's structures and magnetic orders in each method, but for weak moments and moves worth under 0.05 eV, and any change that r²SCAN found in a larger supercell is added in each. Unless it's noted otherwise, the r²SCAN and rev-vdW-DF2 values are VASP's, shifted by our DFT code's difference from it on single points in r²SCAN. The HSE06 value comes from the same code and supercells as its levels, with no dispersion forces. The rev-vdW-DF2 value comes from single points in VASP on r²SCAN's structures and spins, at each charge within 0.5 eV of the lowest in r²SCAN. HSE06's and rev-vdW-DF2's formation energies haven't been checked against measurements.", "r²SCAN": {"program": "VASP, shifted towards our DFT code", "charge": 0, "energy_eV": -1.1}, "HSE06": {"program": "our DFT code", "charge": 0, "energy_eV": -0.83, "by_charge_with_fermi_level_at_valence_band_top_eV": {"+1": -0.87, "0": -0.83}}, "rev-vdW-DF2": {"program": "VASP, shifted towards our DFT code", "charge": 0, "energy_eV": -0.88}, "agreement": {"on_the_sign": "they agree", "spread_eV": 0.27, "spread_as_percent_of_the_mean_size": 29}}, "explaining_quantities": {"about": "These are for the first supercell, and the charges that came out stable, except those whose energy is only an estimate. Each functional relaxes from the last one's structure, and stops once it's predicted to gain under 8 meV more (16 in r²SCAN, after its first step), so distances may be a few hundredths of an Å off its own minimum, or still the last one's. One k-point can split bonds that should be equal, by as much as 6% for a soft centre in a narrow gap, and so a splitting of that size doesn't show a real distortion. A guest's move off its site may be false too. Orbitals are Kohn–Sham ones at the supercell's one k-point, which misses the band edges, and count from that functional's own valence-band top with no correction for the cell's charge, so they aren't transition levels. The nearest atoms needn't all be bonded.", "host_band_edges_on_r²SCAN's_structure_with_the_mean_potentials_aligned": {"r²SCAN": {"valence_band_top_eV": 0.0, "conduction_band_bottom_eV": 2.12}, "HSE06": {"valence_band_top_eV": -0.35, "conduction_band_bottom_eV": 2.29}}, "host_static_permittivity_in_r²SCAN_principal_values": [8.8, 8.8, 8.8], "r²SCAN": {"moments_and_shares": "within VASP's atomic spheres", "nearest_atoms_of_the_replaced_atom_Å": {"Se": [2.46, 2.46, 2.47, 2.47]}, "by_charge": {"+1": {"nearest_atoms_Å": {"Se": [3.01, 3.02, 3.02, 3.05]}, "guest_off_its_site_Å": 0.44, "largest_move_of_a_host_atom_Å": 0.97, "percent_of_the_trapped_carrier_on_the_guest": 5}, "0": {"no_atom_moved_in_this_functional": true, "nearest_atoms_Å": {"Se": [3.01, 3.01, 3.02, 3.02]}, "guest_off_its_site_Å": 0.09, "largest_move_of_a_host_atom_Å": 0.59, "the_cell's_moment_μB": 0, "highest_filled_orbital": {"eV": -0.12, "percent_on_the_guest": 4}, "lowest_empty_orbital": {"eV": 3.59, "percent_on_the_guest": 1}}}}, "HSE06": {"moments_and_shares": "Hirshfeld's and Voronoi's, in our DFT code", "nearest_atoms_of_the_replaced_atom_Å": {"Se": [2.46, 2.46, 2.47, 2.47]}, "by_charge": {"+1": {"nearest_atoms_Å": {"Se": [2.95, 2.97, 3.09, 3.1]}, "guest_off_its_site_Å": 0.75, "largest_move_of_a_host_atom_Å": 0.9, "the_cell's_moment_μB": 1, "moment_on_the_guest_μB": 0.06, "highest_filled_orbital": {"eV": -0.29, "percent_on_the_guest": 2}, "lowest_empty_orbital": {"eV": 0.36, "percent_on_the_guest": 5}}, "0": {"nearest_atoms_Å": {"Se": [2.98, 2.98, 2.99, 3.0]}, "guest_off_its_site_Å": 0.1, "largest_move_of_a_host_atom_Å": 0.56, "the_cell's_moment_μB": 0, "highest_filled_orbital": {"eV": -0.16, "percent_on_the_guest": 4}, "lowest_empty_orbital": {"eV": 4.18, "percent_on_the_guest": 2}}}}, "DD-RSH-CAM": {"moments_and_shares": "Hirshfeld's and Voronoi's, in our DFT code", "nearest_atoms_of_the_replaced_atom_Å": {"Se": [2.47, 2.47, 2.47, 2.47]}, "by_charge": {"+1": {"nearest_atoms_Å": {"Se": [2.94, 2.96, 3.08, 3.09]}, "guest_off_its_site_Å": 0.77, "largest_move_of_a_host_atom_Å": 0.89, "the_cell's_moment_μB": 1, "moment_on_the_guest_μB": 0.06, "highest_filled_orbital": {"eV": -0.22, "percent_on_the_guest": 5}, "lowest_empty_orbital": {"eV": 0.91, "percent_on_the_guest": 6}}, "0": {"nearest_atoms_Å": {"Se": [2.99, 2.99, 3.0, 3.01]}, "guest_off_its_site_Å": 0.1, "largest_move_of_a_host_atom_Å": 0.58, "the_cell's_moment_μB": 0, "highest_filled_orbital": {"eV": -0.12, "percent_on_the_guest": 5}, "lowest_empty_orbital": {"eV": 4.88, "percent_on_the_guest": 3}}}}}, "structure": {"host": {"relaxed_in": "r²SCAN", "relaxed_by": "our DFT code", "cell": {"a": 5.738}, "sites": [["Mg", "1a", 0, 0, 0], ["Zn", "3c", 0, 0.5, 0.5], ["Se", "4e", 0.2562, 0.2562, 0.2562]], "starting_structure": "an ordered model of a disordered alloy, made by putting other elements into a structure from the Materials Project or the Crystallography Open Database and relaxing it with the learned potential PET-OMat"}, "defect_in_r²SCAN": {"supercell_vectors_Å": [[-5.738, -5.738, 5.738], [-5.738, 5.738, 5.738], [-5.738, 0.0, -11.475]], "the_16_nearest_atoms_from_the_guest_by_charge_Å": {"+1": [["Se", 2.01, 1.32, 1.81], ["Se", -1.36, -1.98, 1.82], ["Se", -1.67, 1.71, -1.85], ["Se", 1.95, -1.89, -1.39], ["Zn", -2.74, 2.8, 0.15], ["Zn", -2.74, -0.29, -2.91], ["Zn", -2.6, -0.32, 3.09], ["Mg", 0.42, 2.81, -2.92], ["Mg", 0.34, 2.67, 3.11], ["Zn", -2.61, -3.25, 0.18], ["Zn", 3.27, 2.64, 0.21], ["Zn", 3.26, -0.34, -2.71], ["Mg", 0.35, -3.24, -2.77], ["Se", -3.89, 1.08, 1.47], ["Se", -3.9, -1.66, -1.24], ["Se", -1.12, 4.02, 1.51]], "0": [["Se", -1.75, 1.65, -1.8], ["Se", 1.82, 1.66, 1.73], ["Se", -1.72, -1.84, 1.65], ["Se", 1.74, -1.8, -1.69], ["Zn", -2.94, 2.87, -0.08], ["Zn", -2.93, -0.13, 2.88], ["Mg", 0.03, 2.92, 2.94], ["Zn", 3.0, 2.88, -0.01], ["Zn", 2.97, -0.13, -2.95], ["Mg", 0.03, 2.91, -3.02], ["Zn", 3.0, -0.08, 2.93], ["Zn", -2.95, -0.08, -3.01], ["Mg", 0.03, -3.08, 2.94], ["Zn", -2.95, -3.07, -0.03], ["Zn", 2.99, -3.06, -0.06], ["Mg", 0.02, -3.07, -3.01]]}}}, "notes": {"on all the methods": ["Charges from +2 to −3 were calculated, in a supercell of 48 atoms whose images lie 9.9 Å apart. There, at one mean-value k-point, away from Γ, VASP relaxed 44 defect structures with PBEsol, and then, with r²SCAN, the best at each charge that the defect held. A relaxation stops, often at its first step in the second functional, once it is predicted to gain under 4 meV more in the first or 8 meV in the second (16 after its first step), and that gain is counted. One that runs out of steps may have up to 50 meV left. The size correction (after Kumagai and Oba) uses a static permittivity of 8.8. Of the structures in PBEsol, 16 began from random distortions, at charges of +1 and 0, and four of these came to no usable end. Where PBEsol left other forms near the best there, the lowest few were relaxed in r²SCAN too. Last, six in PBEsol began from the best structure of a nearby charge. That stage found no clearly lower state that is counted. Since the first supercell's size can decide between close structures, two more of them, at a charge of 0, were relaxed in r²SCAN in a larger one too. No clearly lower state came of that.", "At a charge of +2 at least one starting structure didn't settle, or moved atoms too far out for this cell, and is left out.", "The search was cut short on the side of more negative charges, so one that isn't counted may be stable near the conduction band.", "An electron that might trap itself beside it wasn't sought.", "Only the nearest neighbours are listed, so longer bonds may be left out.", "Every value leaves out spin–orbit coupling, which in r²SCAN narrows the host's gap by 0.12 eV (6%).", "The host was relaxed with its symmetry kept. On a coarser k-mesh that both codes took, VASP's gap with the supercell's PAW files differs from our DFT code's in HSE06 by −0.017 eV (−0.7%), and in DD-RSH-CAM by −0.040 eV (−1.2%).", "DD-RSH-CAM's share of exact exchange comes from the electronic permittivity in r²SCAN, and wasn't made self-consistent. Fitted to the screening in the random-phase approximation on r²SCAN's bands, its inverse range is 1.21 Å⁻¹.", "The search can still miss a lower structure. In 91 settled defects of a random sample, twelve further random starting structures at each charge that they held lowered the least energy at some Fermi level by over 0.1 eV in 11, in r²SCAN's first supercell. The median of those falls was 0.4 eV (17% of the gap), and the largest 1.9 eV. Counting unstable charges too, 27 of 424 states fell by over 0.1 eV. This record's values include no such further random structures.", "To scale any error here, 0.1 eV is 3.8% of this crystal's gap in HSE06. The tests and other runs of ours that the methods' notes cite mostly used earlier builds of the programs."], "on r²SCAN": ["Aligned by the mean electrostatic potential, HSE06's valence-band top lies 0.35 eV below r²SCAN's, and its conduction-band bottom 0.17 eV above r²SCAN's, whose gap is 2.12 eV with the supercell's settings. Unless it is said below, a deep level stays put while those edges move, so its depth changes by that edge's shift.", "With r²SCAN, VASP also relaxed the states that are stable or nearly so in a larger supercell, of 96 atoms whose images lie 14.1 Å apart, and corrected them likewise. That changed their energies by −0.04 eV at +1 with the hole trapped and +0.02 eV at 0. The results include those changes, while the structures and the relaxation that follows a capture are the first cell's. Any other charge takes the change of the nearest one that was repeated without a trapped carrier. Counting from the valence-band top, the first cell alone gave (+1/0) at 0.20 eV.", "At the level (+1/0) the hole is localised on a single Se (one with 1 Ba, 1 Mg and 2 Zn neighbours), though it is at the point of spreading. Its energy is taken from the orbital that it empties, in the distorted cell with that orbital filled, since r²SCAN would spread it out, and moves with the valence-band top from r²SCAN to HSE06.", "At a charge of 0, it has 4 Se at 3.01 Å, where Zn had 4 Se at 2.46 Å. At a charge of +1 the defect has the localised hole. 47% of its orbital is on one Se, with 9% on another Se nearby. The first Se's 2 bonds to Zn, of 2.42 Å, lengthen by 0.09 Å, its bond to Mg, of 2.50 Å, lengthens by 0.09 Å, and its bond to Ba, of 3.01 Å, lengthens by 0.01 Å. The Se moves 0.24 Å relative to those neighbours.", "These energies put the crystal 14 meV per atom above its competing phases of other formulas, which is within the functional's error, so it is taken as level with them, which narrows the chemical potentials' range or fixes them.", "The following capture's numbers are only for information, and aren't settled, since the carrier is loosely trapped, and in an earlier test in GaN such a one's emission came out 0.8 eV too low, or 23% of its gap. At a charge of +1 the defect can capture an electron from the conduction-band bottom, which frees 2.39 eV. The atoms then move, by 6.6 amu^½ Å in mass-weighted distance, and give 0.25 eV to phonons, so the emission peaks at 2.14 eV. Of that relaxation, 0.08 eV is the correction for the cell's size, mostly for the ions' polarisation beyond it. The motion and its forces are only those within the cell. By the forces that set off that motion, the phonons' mean energy is 23 meV, and so the Huang–Rhys factor is 11. That makes the band 0.18 eV wide at half its height in the cold, and 0.27 eV at 300 K. The two states' parabolas cross 4.7 eV up, which is the classical barrier to capture without light. Any error in HSE06's gap passes into these energies.", "With the Fermi level at the valence-band top, the formation energy is 5.85 eV at a charge of −1, 9.06 eV at −2 and 13.49 eV at −3. By these runs those charges are never stable, and in a larger cell the defect may not keep them.", "The supercell's shape and volume were held, and the strain around this Ba reaches its images, so the formation energies may be too high or too low.", "At a charge of +1 the hole is no deeper than so loose a carrier can come out too deep, so it may not be localised at all. In GaN, two holes that spread as far over their neighbours as this one still came out about 0.2 eV too deep, or 6% of its gap, in the larger supercell. HSE06 often makes so wide a gap too narrow, by a few tenths of an eV or, in the widest, by over 2 eV, so levels may lie further from one edge or both than is given, and one just inside the true gap may be missed. The edges' error also passes into the formation energies of charged states, and of those with a shallow or localised carrier.", "The chemical potentials rest on energies at 0 K in r²SCAN, by our DFT code, of the elements, the host and any competing phases, each relaxed within its symmetry and searched for lower magnetic states in small cells. Those phases were picked from lists of known and predicted crystals by earlier calculations and learned potentials' estimates, so one may have been missed. Unmeasured cells that seem to be only the host with a little of the guest weren't counted.", "The formation energy depends only on the difference between the two chemical potentials, and other pairs may give the same."], "on HSE06": ["Our DFT code then relaxed the perfect cell and seven of the defect's structures in HSE06, on the same lattice. The perfect cell's atoms hardly moved. The valence-band top and the gap of 2.64 eV are HSE06's by our DFT code for the crystal's own cell, whose atoms were relaxed likewise, but on a k-mesh and with its symmetry kept. That hardly changed the gap.", "At each structure's end our DFT code searched for a lower electronic state, with the net spin free. The atoms were held in that search, so it can miss a state that is lower only once they have moved. For the states that count it found none more than 0.03 eV lower.", "With r²SCAN, VASP also relaxed the states that are stable or nearly so in a larger supercell, of 96 atoms whose images lie 14.1 Å apart, and corrected them likewise. That changed their energies by −0.04 eV at +1 and +0.02 eV at 0. HSE06 wasn't run in that cell, and its energies at those charges are given the same changes. Any other charge takes the change of the nearest one that was repeated without a trapped carrier. Where its own hole is spread and not trapped, that state takes the change of the one without it.", "As the Fermi level rises through the gap, the defect's charge goes from +1 to 0. (+1/0) lies 0.04 eV above the valence-band top and 2.60 eV below the conduction-band bottom. No negative state was found to be stable in the gap.", "Counting from the valence-band top, the study from r²SCAN's energies, in the same gap, has (+1/0) at 0.25 eV. That study's energy at a charge of +1 isn't plain r²SCAN's, whose self-interaction tends to spread a carrier. The trapped hole's energy is taken from its orbital, as calculated in the same structure without that carrier.", "At a charge of 0, it has 4 Se at 2.99 Å, where Zn had 4 Se at 2.46 Å. At a charge of +1, with one unpaired electron and 53% of the atoms' spin on two Se, it has 4 Se at 2.95 to 3.10 Å, where Zn had 4 Se at 2.46 Å, and lies 0.7 Å off the site, and 2 Se atoms have moved 0.8 to 0.9 Å away from the defect's site.", "The defect's own relaxation in HSE06 gained 0.01 eV at +1, 0.00 eV at 0, 0.01 eV at −1, 0.02 eV at −2 and 0.03 eV at −3.", "These further numbers aren't settled. A state at a charge of +2 isn't counted, since a carrier is held only weakly or loosely, and a distortion that wasn't calculated might trap it. If it is counted, then by HSE06's own states, at +2, +1, 0, −1, −2 and −3, the uncounted state at a charge of +2 misses being stable by 0.45 eV. The energy of so spread a hole depends on the cell. At its one k-point, the perfect crystal's highest filled level lies 0.44 eV below the valence-band top, and the hole gains up to 0.12 eV by exchange with itself.", "The level (+1/0) lies so near the valence-band top that the charge +1 may not be stable. HSE06 often makes so wide a gap too narrow, by a few tenths of an eV or, in the widest, by over 2 eV, so levels may lie further from one edge or both than is given, and one just inside the true gap may be missed."], "on DD-RSH-CAM": ["Our DFT code then relaxed the perfect cell and seven of the defect's structures in DD-RSH-CAM, on the same lattice. The perfect cell's atoms moved by up to 0.02 Å, which gained 0.03 eV, and the defect's structures were given the same moves beforehand. The valence-band top and the gap of 3.37 eV are DD-RSH-CAM's by our DFT code for the crystal's own cell, whose atoms were relaxed likewise, but on a k-mesh and with its symmetry kept. That widened the gap by 0.01 eV. DD-RSH-CAM's share of exact exchange falls from 100% at short range to 17% at long range, which is the inverse of the crystal's electronic permittivity, and is half way between at 0.4 Å.", "At each structure's end our DFT code searched for a lower electronic state, with the net spin free. The atoms were held in that search, so it can miss a state that is lower only once they have moved. For the states that count it found none more than 0.03 eV lower.", "With r²SCAN, VASP also relaxed the states that are stable or nearly so in a larger supercell, of 96 atoms whose images lie 14.1 Å apart, and corrected them likewise. That changed their energies by −0.04 eV at +1 and +0.02 eV at 0. DD-RSH-CAM wasn't run in that cell, and its energies at those charges are given the same changes. Any other charge takes the change of the nearest one that was repeated without a trapped carrier. Where its own hole is spread and not trapped, that state takes the change of the one without it.", "As the Fermi level rises through the gap, the defect's charge goes from +1 to 0. (+1/0) lies 0.34 eV above the valence-band top and 3.03 eV below the conduction-band bottom. No negative state was found to be stable in the gap.", "Counting from the valence-band top, the study from r²SCAN's energies, in HSE06's gap of 2.6 eV, has (+1/0) at 0.25 eV. That puts (+1/0) 2.39 eV below HSE06's conduction-band bottom. That study's energy at a charge of +1 isn't plain r²SCAN's, whose self-interaction tends to spread a carrier. The trapped hole's energy is taken from its orbital, as calculated in the same structure without that carrier.", "At a charge of 0, it has 4 Se at 3.00 Å, where Zn had 4 Se at 2.47 Å. At a charge of +1, with one unpaired electron and 59% of the atoms' spin on two Se, it has 4 Se at 2.94 to 3.09 Å, where Zn had 4 Se at 2.47 Å, and lies 0.8 Å off the site, and 2 Se atoms have moved 0.8 to 0.9 Å away from the defect's site.", "The defect's own relaxation in DD-RSH-CAM gained 0.03 eV at +1, 0.01 eV at 0, 0.03 eV at −1, 0.05 eV at −2 and 0.07 eV at −3.", "At a charge of +1 the defect can capture an electron from the conduction-band bottom, which frees 3.03 eV. The atoms then move, by 11.9 amu^½ Å in mass-weighted distance, and give 0.31 eV to phonons, so the emission peaks at 2.73 eV. Of that relaxation, 0.09 eV is the correction for the cell's size, mostly for the ions' polarisation beyond it. The motion and its forces are only those within the cell. By the forces that set off that motion, the phonons' mean energy is 18 meV. That makes the band 0.18 eV wide at half its height in the cold, and 0.30 eV at 300 K. The two states' parabolas cross 6.1 eV up, which is the classical barrier to capture without light. Any error in DD-RSH-CAM's gap passes into these energies. Stiff modes rule the phonons' mean energy, and far softer ones the atoms' motion, so that Huang–Rhys factor can't be trusted. This hybrid's light, as it's calculated here, wasn't checked against measurement.", "These further numbers aren't settled. A state at a charge of +2 isn't counted, since a carrier is held only weakly or loosely, and a distortion that wasn't calculated might trap it. If it is counted, then by DD-RSH-CAM's own states, at +2, +1, 0, −1, −2 and −3, the uncounted state at a charge of +2 misses being stable by 0.12 eV.", "The search can miss holes that are trapped on separate anions, and the hybrid was given a further start for them only where its notes say so, on one choice of atoms. So a state with several holes may lie lower than any here, by some tenths of an eV or more, which would move or add levels on the valence band's side."]}, "run_times": ["HSE06 single point, with a search for lower states, in our DFT code (48 atoms): 113 s on 8 vCPUs (AMD EPYC).", "HSE06 relaxation, with a search for lower states, in our DFT code, 8 runs (48 atoms): 54 to 1,689 s each on 8 vCPUs (AMD EPYC, Intel Xeon).", "HSE06 band edges of the host in our DFT code (8 atoms): 8 s on 16 vCPUs (AMD EPYC).", "HSE06 relaxation of the host's own cell in our DFT code (8 atoms): 14 s on 8 vCPUs (AMD EPYC).", "HSE06 band edges of the host in our DFT code (8 atoms): 13 s on 8 vCPUs (AMD EPYC).", "DD-RSH-CAM single point, with a search for lower states, in our DFT code, 2 runs (48 atoms): 151 to 208 s each on 8 vCPUs (AMD EPYC, Intel Xeon).", "DD-RSH-CAM relaxation, with a search for lower states, in our DFT code, 8 runs (48 atoms): 108 to 1,128 s each on 8 vCPUs (AMD EPYC, Intel Xeon).", "DD-RSH-CAM band edges of the host in our DFT code (8 atoms): 13 s on 16 vCPUs (AMD EPYC).", "DD-RSH-CAM relaxation of the host's own cell in our DFT code (8 atoms): 32 s on 8 vCPUs (Intel Xeon).", "DD-RSH-CAM band edges of the host in our DFT code (8 atoms): 18 s on 8 vCPUs (Intel Xeon).", "HSE06 single point of a reference in our DFT code, 2 runs (1 to 2 atoms): 9 to 15 s each on 8 vCPUs (AMD EPYC).", "r²SCAN single point, with a search for lower states, in our DFT code, 3 runs (48 atoms): 40 to 173 s each on 8 vCPUs (AMD EPYC, Intel Xeon).", "r²SCAN single point of a reference in our DFT code, 2 runs (1 to 2 atoms): 4 s each on 8 vCPUs (AMD EPYC)."]}